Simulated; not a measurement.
{"material": "amorphous SiO₂/largely crystalline HfO₂ with an oxide layer of 75% Pm and 25% Eu", "family": "dipole layers between amorphous silica and largely crystalline hafnia", "design": {"dopant": "Eu", "codopant": "Pm", "share": 75}, "added_cations_1e14_per_cm2": {"Eu": 1.81, "Pm": 5.44}, "method": "Learned potentials made this structure. NEP89 quenched the two films, and PET-MAD relaxed them, and then, with every mass set to 25 u, melted the middle of the stack at 5000 K, held it at 3200 K for 4.5 ps, cooled it to 1400 K in 9 ps and then to 100 K, and relaxed it. r²SCAN in VASP at 420 eV (PAW, Γ point, dipole correction) then relaxed it for up to 12 steps, towards 0.12 eV/Å. Atoms tagged 0 stayed where the potentials put them, and those tagged 2 moved as one body. A threshold shift is the vacuum step of a blank, which is the same stack with a layer of HfO₂, less this stack's. The learned potential is poor for open 4f shells, so it melted Y in place of Eu, and only the DFT relaxation tells the two apart. There Eu is trivalent, with its 4f electrons held in the core, so their levels are left out of the gap. The learned potential is poor for open 4f shells, so it melted La in place of Pm, and only the DFT relaxation tells the two apart. There Pm is trivalent, with its 4f electrons held in the core, so their levels are left out of the gap. Our DFT code has no PAW file of Eu, Gd or Yb with 4f in the core, so VASP calculated these cells. The undoped ones are our DFT code's.", "check_against_measurements": "This method missed its check: for six elements, differences between mean shifts were 0.32 V off, where 0.25 was allowed and predicting no change gives 0.44. That supports a large change's direction, and not its size. The other quantities are unchecked. No measured shift was compared for Eu. No measured shift was compared for Pm.", "limits": "There is no silicon channel, gate metal or fixed charge, and the layer was put at the interface by hand. The potentials have no explicit long-range electrostatics. PET-MAD's energies favour large dipoles more than r²SCAN's do, so it probably exaggerates differences between layers. The slab's free faces can set its gap. The melt's height is fixed by an assumed volume for each oxide, which the added thickness mostly repeats.", "note": "This is one small glass. Its step scatters from glass to glass by 0.6 to 1.2 V, depending on the layer, so only the mean of many is a prediction. A state's shares are of its weight inside VASP's PAW spheres, and another division would give other shares.", "caution": "Some of these results are doubtful; see the notes after them.", "zero_of_the_shifts": "The blank only adds HfO₂ to HfO₂, which should shift nothing, yet its vacuum step lies 0.26 ± 0.05 V from that of the stack with no layer, for an unknown cause. So the zero of these shifts is unsure by about that much, and those from the blank were mostly more negative than the measured ones.", "threshold_shift_of_all_cells_V": {"mean": -0.5, "standard_error": 0.063, "cells": 128, "mean_from_the_stack_with_no_layer": -0.236}, "r2SCAN": {"vacuum_step_hafnia_less_silica_eV": -0.197, "slab_gap_eV": 3.697, "highest_filled_state_shares": {"Si": 0.0, "O": 0.93, "Hf": 0.07, "Pm": 0.0, "Eu": 0.0}, "lowest_empty_state_shares": {"Si": 0.09, "O": 0.29, "Hf": 0.02, "Pm": 0.31, "Eu": 0.28}, "threshold_shift_V": -2.108, "largest_force_left_eV_per_angstrom": 0.085, "dopants": {"Eu": {"effective_coordination_number": 4.71, "oxygen_bond_angstrom": 2.289, "share_of_its_oxygens_on_Si": 0.64, "share_of_its_oxygens_on_Hf": 0.45}, "Pm": {"effective_coordination_number": 4.82, "oxygen_bond_angstrom": 2.323, "share_of_its_oxygens_on_Si": 0.41, "share_of_its_oxygens_on_Hf": 0.7}}, "Si_O_Si_bridges": 41, "oxygens_on_one_Si": 14, "O_O_bonds": 0}, "structure_from_the_learned_potentials": {"cell_angstrom": [10.5, 10.5, 30.0], "elements": "Si O Si Si Si O O Si O O Si O O O O O Si O Si O O O O Si O Si Si O O O O Si O O O Si Si Si O O O Si Si Si Si O Si O O O O O O Si O O Si O O O O O O O O O Si O O Si O O Hf Hf O O O O Hf O Hf O O O O O O O Hf O O O O Hf Hf O O O Hf Hf O O Hf Hf O O O Hf O O O O O O O Hf Hf O Hf O O O O O O O O Hf O Hf O Hf Hf O O Hf O Hf O Hf O Hf Hf O O O Pm Eu O Pm O O O O Pm O O Pm Pm O O Eu O Pm", "tags": "00010100000110000111010101100011010000111011011010101100001101001110101121222121112211121121222212212221221122112221221111221112121121122122111111111111111111111111", "positions_angstrom": [[4.517, 4.554, 6.411], [3.075, 4.313, 7.105], [4.161, 9.939, 6.428], [4.436, 4.197, 12.769], [8.043, 7.101, 6.494], [4.321, 0.671, 10.473], [4.951, 3.144, 5.755], [3.866, 0.668, 8.909], [1.1, 3.578, 8.771], [8.564, 9.489, 8.86], [5.426, 1.963, 6.772], [7.756, 1.013, 14.699], [7.811, 5.644, 10.676], [9.339, 2.092, 8.5], [1.422, 2.11, 6.664], [8.844, 5.83, 5.898], [1.598, 0.598, 7.245], [5.328, 0.704, 15.406], [4.423, 1.201, 12.002], [6.067, 6.809, 14.247], [9.036, 8.365, 6.556], [10.14, 6.386, 11.178], [6.899, 2.22, 7.337], [5.818, 8.054, 13.321], [2.257, 0.732, 8.723], [6.346, 6.084, 11.142], [10.331, 6.944, 14.744], [7.51, 6.721, 7.992], [4.508, 1.939, 8.126], [8.569, 0.456, 6.603], [9.922, 9.959, 11.918], [0.08, 9.486, 13.303], [5.689, 4.797, 7.518], [0.968, 6.163, 13.899], [2.621, 10.382, 6.209], [6.006, 6.187, 8.29], [9.541, 4.578, 6.613], [8.461, 1.982, 7.118], [6.503, 7.576, 11.833], [5.751, 4.971, 12.158], [10.349, 0.07, 14.467], [9.264, 9.726, 7.392], [1.868, 4.824, 13.791], [4.175, 4.483, 15.735], [1.624, 3.633, 7.218], [3.334, 0.446, 12.922], [3.088, 9.482, 13.598], [5.227, 0.574, 5.957], [5.487, 6.162, 9.813], [0.638, 4.596, 6.354], [2.685, 4.881, 15.229], [5.017, 7.252, 7.57], [9.684, 8.136, 13.782], [6.359, 0.413, 14.19], [9.304, 4.631, 8.247], [4.519, 5.859, 5.42], [5.155, 7.275, 5.943], [0.322, 10.137, 7.437], [9.103, 6.004, 15.21], [5.878, 0.985, 12.718], [6.736, 7.377, 5.559], [1.625, 8.993, 13.105], [4.384, 8.617, 5.522], [4.37, 9.854, 8.068], [8.765, 4.523, 12.805], [9.726, 3.678, 10.692], [9.229, 5.105, 11.377], [8.979, 3.137, 6.096], [3.167, 9.374, 15.201], [10.008, 3.449, 9.132], [1.144, 3.472, 13.466], [4.984, 4.019, 14.327], [3.762, 2.785, 23.06], [1.855, 6.406, 20.46], [9.006, 1.374, 22.574], [3.764, 1.413, 24.534], [2.015, 3.903, 22.757], [2.391, 10.342, 18.419], [0.264, 2.789, 23.055], [7.036, 2.31, 20.81], [5.411, 1.182, 20.494], [8.435, 5.72, 18.385], [5.511, 1.375, 22.574], [3.76, 6.673, 24.505], [2.159, 2.577, 18.79], [0.116, 5.414, 20.236], [4.279, 8.942, 17.45], [2.017, 9.16, 22.746], [3.842, 9.056, 19.453], [4.958, 1.607, 18.483], [7.263, 4.234, 24.578], [9.414, 3.142, 15.365], [3.759, 4.231, 24.58], [0.266, 8.043, 23.026], [5.511, 5.381, 24.143], [9.011, 3.9, 22.763], [9.088, 8.359, 19.011], [3.769, 9.469, 24.564], [9.016, 0.119, 24.151], [9.37, 4.623, 16.854], [5.511, 3.901, 22.768], [0.265, 4.234, 24.572], [7.266, 8.04, 23.03], [5.755, 6.082, 20.533], [0.262, 6.673, 24.498], [5.508, 6.628, 22.552], [3.921, 2.645, 20.811], [9.031, 6.722, 20.35], [5.52, 9.158, 22.748], [2.015, 6.633, 22.547], [7.509, 10.395, 17.506], [4.678, 5.873, 16.411], [7.26, 1.415, 24.535], [0.267, 9.471, 24.564], [0.265, 1.414, 24.525], [7.143, 8.815, 18.687], [3.767, 8.041, 23.027], [7.26, 6.674, 24.506], [3.922, 3.536, 18.916], [3.741, 7.664, 20.916], [5.75, 4.644, 18.92], [3.553, 0.084, 20.729], [9.007, 6.63, 22.548], [7.269, 9.47, 24.569], [5.644, 7.262, 18.896], [2.04, 7.74, 18.839], [5.767, 9.844, 19.749], [2.014, 5.381, 24.136], [7.218, 7.775, 20.809], [7.26, 2.787, 23.061], [3.39, 5.23, 19.892], [6.513, 6.002, 17.481], [9.012, 5.381, 24.138], [0.312, 7.894, 20.864], [4.276, 3.342, 16.823], [5.518, 0.119, 24.152], [2.019, 1.377, 22.572], [1.912, 1.375, 20.417], [9.015, 9.158, 22.746], [2.018, 0.119, 24.15], [2.437, 1.363, 15.864], [0.465, 9.254, 18.939], [3.761, 0.332, 16.739], [7.311, 7.789, 16.918], [6.664, 9.32, 13.892], [4.285, 8.497, 13.021], [2.746, 7.395, 16.533], [8.864, 9.478, 15.984], [7.537, 5.269, 20.815], [8.991, 3.394, 20.155], [0.416, 7.729, 16.017], [0.475, 2.702, 21.012], [0.707, 4.501, 17.182], [10.302, 10.224, 17.337], [6.906, 2.091, 16.976], [0.36, 0.192, 20.174], [8.897, 2.876, 17.919], [8.923, 8.322, 10.682], [0.695, 1.996, 16.983], [4.201, 2.81, 12.015], [7.091, 4.464, 16.276], [7.285, 5.086, 14.251], [3.118, 5.099, 12.727], [9.735, 2.233, 13.42]]}, "structure_after_r2SCAN": {"cell_angstrom": [10.5, 10.5, 30.0], "elements": "Si O Si Si Si O O Si O O Si O O O O O Si O Si O O O O Si O Si Si O O O O Si O O O Si Si Si O O O Si Si Si Si O Si O O O O O O Si O O Si O O O O O O O O O Si O O Si O O Hf Hf O O O O Hf O Hf O O O O O O O Hf O O O O Hf Hf O O O Hf Hf O O Hf Hf O O O Hf O O O O O O O Hf Hf O Hf O O O O O O O O Hf O Hf O Hf Hf O O Hf O Hf O Hf O Hf Hf O O O Pm Eu O Pm O O O O Pm O O Pm Pm O O Eu O Pm", "tags": "00010100000110000111010101100011010000111011011010101100001101001110101121222121112211121121222212212221221122112221221111221112121121122122111111111111111111111111", "positions_angstrom": [[4.517, 4.554, 6.411], [3.075, 4.313, 7.105], [4.161, 9.939, 6.428], [4.328, 4.148, 12.814], [8.043, 7.101, 6.494], [4.295, 0.665, 10.479], [4.951, 3.144, 5.755], [3.866, 0.668, 8.909], [1.1, 3.578, 8.771], [8.564, 9.489, 8.86], [5.426, 1.963, 6.772], [7.646, 1.119, 14.753], [7.736, 5.53, 10.806], [9.339, 2.092, 8.5], [1.422, 2.11, 6.664], [8.844, 5.83, 5.898], [1.598, 0.598, 7.245], [5.248, 0.69, 15.489], [4.328, 1.152, 12.037], [6.079, 6.791, 14.276], [9.036, 8.365, 6.556], [10.033, 6.334, 11.231], [6.899, 2.22, 7.337], [5.797, 8.047, 13.369], [2.257, 0.732, 8.723], [6.275, 6.042, 11.202], [10.324, 6.792, 14.884], [7.51, 6.721, 7.992], [4.508, 1.939, 8.126], [8.569, 0.456, 6.603], [9.818, 9.559, 11.853], [-0.015, 9.273, 13.283], [5.689, 4.797, 7.518], [0.816, 6.005, 13.89], [2.621, 10.382, 6.209], [6.006, 6.187, 8.29], [9.541, 4.578, 6.613], [8.461, 1.982, 7.118], [6.469, 7.553, 11.862], [5.612, 4.945, 12.177], [10.208, -0.025, 14.318], [9.264, 9.726, 7.392], [1.793, 4.733, 13.848], [4.076, 4.423, 15.795], [1.624, 3.633, 7.218], [3.236, 0.342, 12.913], [3.018, 9.386, 13.63], [5.227, 0.574, 5.957], [5.51, 6.176, 9.813], [0.638, 4.596, 6.354], [2.583, 4.856, 15.304], [5.017, 7.252, 7.57], [9.634, 7.997, 13.975], [6.274, 0.44, 14.26], [9.304, 4.631, 8.247], [4.519, 5.859, 5.42], [5.155, 7.275, 5.943], [0.322, 10.137, 7.437], [9.103, 5.845, 15.377], [5.769, 0.96, 12.779], [6.736, 7.377, 5.559], [1.561, 8.856, 13.159], [4.384, 8.617, 5.522], [4.37, 9.854, 8.068], [8.78, 4.336, 12.877], [9.713, 3.656, 10.682], [9.191, 5.011, 11.466], [8.979, 3.137, 6.096], [3.122, 9.295, 15.24], [10.008, 3.449, 9.132], [1.149, 3.342, 13.499], [4.874, 3.975, 14.374], [3.762, 2.621, 23.089], [1.816, 6.279, 20.488], [9.006, 1.21, 22.604], [3.765, 1.249, 24.564], [2.015, 3.739, 22.787], [2.383, 10.179, 18.447], [0.264, 2.624, 23.085], [7.052, 2.191, 20.861], [5.424, 1.067, 20.544], [8.37, 5.648, 18.454], [5.511, 1.21, 22.603], [3.76, 6.508, 24.535], [2.192, 2.367, 18.845], [0.063, 5.283, 20.299], [4.295, 8.878, 17.49], [2.018, 8.995, 22.775], [3.858, 8.926, 19.502], [5.016, 1.54, 18.532], [7.263, 4.069, 24.608], [9.54, 2.951, 15.602], [3.76, 4.066, 24.61], [0.266, 7.879, 23.056], [5.511, 5.217, 24.173], [9.011, 3.736, 22.793], [9.075, 8.267, 19.039], [3.769, 9.305, 24.594], [9.016, -0.046, 24.181], [9.323, 4.467, 17.014], [5.511, 3.737, 22.798], [0.265, 4.069, 24.602], [7.266, 7.875, 23.06], [5.811, 5.993, 20.594], [0.262, 6.509, 24.527], [5.508, 6.464, 22.581], [3.931, 2.518, 20.862], [9.032, 6.607, 20.382], [5.52, 8.993, 22.778], [2.015, 6.468, 22.577], [7.464, 10.326, 17.569], [4.633, 5.816, 16.438], [7.26, 1.251, 24.565], [0.267, 9.306, 24.594], [0.265, 1.25, 24.555], [7.125, 8.715, 18.72], [3.767, 7.876, 23.057], [7.26, 6.509, 24.536], [3.891, 3.408, 18.974], [3.738, 7.507, 20.939], [5.686, 4.587, 18.991], [3.57, -0.042, 20.746], [9.007, 6.465, 22.578], [7.27, 9.306, 24.599], [5.632, 7.174, 18.949], [2.045, 7.61, 18.848], [5.77, 9.736, 19.798], [2.014, 5.217, 24.166], [7.212, 7.632, 20.842], [7.26, 2.622, 23.09], [3.218, 5.06, 19.834], [6.465, 5.895, 17.553], [9.013, 5.216, 24.168], [0.303, 7.756, 20.882], [4.194, 3.284, 16.884], [5.518, -0.046, 24.182], [2.019, 1.212, 22.602], [1.906, 1.227, 20.496], [9.015, 8.994, 22.776], [2.018, -0.045, 24.18], [2.275, 1.259, 15.983], [0.471, 9.118, 18.951], [3.654, 0.259, 16.784], [7.264, 7.684, 16.972], [6.601, 9.338, 13.964], [4.248, 8.433, 13.055], [2.812, 7.372, 16.622], [8.802, 9.412, 16.014], [7.56, 5.137, 20.864], [8.964, 3.307, 20.274], [0.544, 7.524, 16.114], [0.438, 2.534, 21.033], [0.627, 4.292, 17.425], [10.301, 10.147, 17.378], [6.84, 1.976, 17.094], [0.413, -0.001, 20.236], [8.772, 2.753, 18.089], [8.788, 8.153, 10.598], [0.626, 1.9, 17.225], [4.089, 2.759, 12.056], [7.055, 4.31, 16.373], [7.233, 4.986, 14.324], [3.021, 5.062, 12.784], [9.776, 2.172, 13.662]]}, "notes_on_the_results": {"known_limit": "Where our DFT code holds a lanthanide's 4f shell in the core, it uses pslibrary's PAW files with an added f projector. That projector was set by agreement with VASP, so a repeat in VASP isn't wholly independent. "}, "run_times": ["melt and quench of 2 cells with the learned potential PET-MAD, 64 runs (164 atoms): 1,916 to 7,999 s each on 4 vCPUs (AMD EPYC, Intel Xeon).", "r²SCAN relaxation in VASP, 128 runs (164 atoms): 861 to 7,116 s each on 16 vCPUs (AMD EPYC, Intel Xeon).", "HSE06 single point in VASP, 4 runs (164 atoms): 1,146 to 2,007 s each on 16 vCPUs (AMD EPYC)."]}